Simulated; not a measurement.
{"formula": "La2Ag3ZnGa4", "space_group": "P-4m2", "property": "orbital make-up of the electronic states", "method": {"name": "r²SCAN, with Löwdin's projections of the states", "program": "our DFT code", "known_error": "In our tests on 61 crystals, our DFT code and VASP agreed within 0.05 eV on a centre and 1 point on a share nine times in ten, but another choice of orbitals often changes a share by 10 to 60% of itself, and typically moves a centre by 0.1 eV, or by 0.3 for an early metal's d and 0.7 for a metal's p."}, "notes": ["Our DFT code projects the states on free atoms' orbitals, made orthogonal by Löwdin's method, and our own script averages over energy, so counts and shares are approximate.", "A shell's centre is the mean energy of the middle 80% of its filled states, over all its element's atoms, and its marks are the means around their 10% and 90% points. Its count includes its share of the bonds, so a formally empty shell has one too.", "In our tests against measurement (in arXiv:1505.05245 and arXiv:2007.11150), r²SCAN put the d states of Zn and Cd 1.6 to 3.2 eV too high.", "Energies are from the Fermi level, and states are counted down to −12 eV, or −17 for La 5d, Zn 3d, Ga 4s and Ga 4p. A shell may have gaps between its marks, so its centre is a mean and needn't be a level. Weight in a distant band can pull a mark far out, and the centre too.", "Densities of states are of both spins, and are converged to about 5%, except beside narrow peaks and in dips. Those at the Fermi level are averaged over about 0.1 eV, so beside a steep edge they take in its tail.", "The rest of the states lies in shells that aren't named, such as most elements' outer s, or in no orbital, as between the atoms. Most metals' empty p shells aren't projected on, so their neighbours' counts and shares take in part of that weight.", "The d shell of La is wide enough to take in part of the neighbours' states, so its weight in the filled states and at the Fermi level can be too high.", "The f shell of La is empty in the free atom, so its count is mixed in from other states, and its weight in the filled states and at the Fermi level depends much on the projection."], "structure": {"cell": {"a": 4.407, "c": 10.725}, "sites": [["La", "2g", 0, 0.5, 0.2473], ["Ag", "1a", 0, 0, 0], ["Ag", "2g", 0, 0.5, 0.632], ["Zn", "1b", 0.5, 0.5, 0], ["Ga", "1c", 0.5, 0.5, 0.5], ["Ga", "1d", 0, 0, 0.5], ["Ga", "2g", 0, 0.5, 0.8695]], "relaxed_in": "r²SCAN", "starting_structure": "a calculated one from the Alexandria database"}, "values": {"filled_shells": {"La 5d": {"electrons_per_atom": 2.1, "centre_eV": -2.09, "lower_mark_eV": -6.6, "upper_mark_eV": -0.2}, "La 4f": {"electrons_per_atom": 0.1, "centre_eV": -1.55, "lower_mark_eV": -5.4, "upper_mark_eV": -0.2}, "Ag 4d": {"electrons_per_atom": 9.7, "centre_eV": -5.36, "lower_mark_eV": -6.2, "upper_mark_eV": -4.4}, "Zn 3d": {"electrons_per_atom": 9.9, "centre_eV": -7.3, "lower_mark_eV": -7.7, "upper_mark_eV": -6.9}, "Ga 4s": {"electrons_per_atom": 1.3, "centre_eV": -6.3, "lower_mark_eV": -8.5, "upper_mark_eV": -2.0}, "Ga 4p": {"electrons_per_atom": 2.5, "centre_eV": -2.39, "lower_mark_eV": -6.3, "upper_mark_eV": -0.4}}, "states_at_the_fermi_level_per_eV_per_atom": 0.46, "mean_states_per_eV_per_atom_in_ranges_from_the_fermi_level": {"−1.5 to 0 eV": 0.55, "−0.3 to 0 eV": 0.52, "0 to 0.3 eV": 0.42, "0 to 1.5 eV": 0.34}, "shares_at_the_fermi_level_percent": {"Ga 4p": 41, "La 5d": 39, "Ag 4d": 5, "La 4f": 4, "Ga 4s": 3, "the rest": 7}, "states_at_the_fermi_level_per_eV_per_atom_of_its_element": {"La 5d": 0.91, "La 4f": 0.093, "Ag 4d": 0.083, "Zn 3d": 0.012, "Ga 4s": 0.038, "Ga 4p": 0.47}}, "ground_state": {"method": "r²SCAN", "program": "our DFT code", "energy_above_hull_meV_per_atom": 63, "magnetic_order": "none"}, "notes_on_the_results": {"notes": ["Within 1.5 eV of the Fermi level the density of states, per eV and atom and averaged over about 0.1 eV, is highest (0.73) at −0.65 eV. It stays above half of that from −1.73 to +0.78 eV, which reaches beyond those 1.5 eV. Within 1.5 eV of the Fermi level it is lowest (0.24) at +1.40 eV."]}, "run_times": {"this_property": ["Our DFT code, r²SCAN single point with density of states (10 atoms, 256 k-points, 1,350-point k-mesh for the density of states): 38 s on 16 vCPUs (AMD EPYC)."]}}